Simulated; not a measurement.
{"formula": "GaAlSb2", "space_group": "R3m", "property": "vacancy", "of": {"defect": "Al vacancy", "charge": 0}, "method": {"name": "r²SCAN+rVV10 supercell, relaxed in a fixed cell", "program": "dft", "known_error": "In 25 pure metals the vacancy's energy was 0.3 eV from the measured one on average and up to 1.1 eV off, and five vacancies other than O's in compounds with a gap were 0.2 to 1.1 eV too low; no alloy or metallic compound was checked, and of magnetic compounds only two oxides, whose O vacancies were 0.3 and 0.9 eV too high."}, "notes": ["It is in a supercell of 64 atoms that repeats every 12.3 Å.", "In the compound the chemical potential of Al is at most its element's, and wherever it is lower, the vacancy costs less by as much.", "The search can miss a lower form, in which a neighbouring anion moves into the empty site. Our studies of charges, which also began from that form, put 8 of 47 such vacancies 0.3 to 1.2 eV lower when neutral.", "This functional tends to spread holes that may really be localised, with a distortion and a deep level, and no starting structure was made to localise a single one.", "Only the neutral defect was calculated, though in a crystal with a gap a charged one may cost less.", "The values leave out spin–orbit coupling.", "The remaining notes are on the crystal's structure and ground state.", "Without spin–orbit coupling, a narrow gap in r²SCAN+rVV10 of a compound of Sb, Te, Hg or Tl can be too wide as well as too narrow.", "With spin–orbit coupling a gap in r²SCAN+rVV10 is usually too narrow, so it needn't be nearer the real one than the gap without."], "caution": "Some of these results are doubtful; see the notes after them.", "values": {"formation_energy_with_its_atom_put_in_its_element_eV": 2.74, "the_same_with_no_atom_moved_eV": 3.19, "element_as": "fcc Al (space group Fm-3m)", "change_of_net_moment_muB": null}, "structure": {"cell": {"a": 4.338, "c": 21.234}, "sites": [["Ga", "3a", 0, 0, 0], ["Al", "3a", 0, 0, 0.4997], ["Sb", "3a", 0, 0, 0.1246], ["Sb", "3a", 0, 0, 0.6253]], "relaxed_in": "r²SCAN+rVV10", "starting_structure": "a calculated one from the Materials Project"}, "ground_state": {"method": "r²SCAN+rVV10", "program": "dft", "energy_above_hull_meV_per_atom": 3, "magnetic_order": "none"}, "notes_on_the_results": {"notes": ["The energy with no atom moved is rough, since it adds the gain by relaxing as found on the relaxation's coarser k-points.", "Relaxing moves the nearest atoms: 4 Sb by 0.30 Å inwards.", "It has no moment in this cell, where both spins share an odd number of electrons equally, though a lone vacancy would have at least one unpaired. The crystal's gap in r²SCAN+rVV10 is 0.70 eV, and the vacancy leaves 3.0 holes in the valence band or near it. Electrons or holes crowd the band of so small a cell, and an estimate of that, 0.07 eV, has been taken off the energy.", "The final run's finer k-points raised the vacancy's energy by 0.10 eV, which is included. A learned potential (PET-OMat) gave DFT its first guess, and found no other low minimum by pushing the atoms around this vacancy. From the undistorted crystal, DFT reached the same energy. Two further starting structures for DFT had a new bond between two of the vacancy's anions. Those gave no clearly lower form."]}, "run_times": {"this_property": ["The learned potential PET-OMat, relaxations of a supercell with a vacancy (63 atoms, 1 defect position): 34 s on 16 vCPUs (Intel Xeon).", "r²SCAN+rVV10 relaxation in a fixed cell, 5 runs (2×2×2 k-mesh): from 34 s (64 atoms, 4 steps) to 95 s (63 atoms, 8 steps) on 16 vCPUs, summing to 5.6 min.", "r²SCAN+rVV10 single point, 8 runs (63 atoms): from 42 s to 92 s (both of those: 2×2×2 k-mesh, spin-polarised) on 16 vCPUs, summing to 7.8 min.", "r²SCAN+rVV10 single point, 4 runs: from 8 s (4 atoms, 432 k-points) to 2.4 min (63 atoms, 2×2×2 k-mesh, spin-polarised) on 4 vCPUs (Intel Xeon), summing to 4.0 min.", "Together these used 4.0 vCPU-hours.", "Its runs, timed or not, include those on the perfect crystal, but not any shared ones behind its element's energy."]}}